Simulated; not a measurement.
{"formula": "Ag2ZnIn2S5", "space_group": "Cm", "property": "Seebeck coefficient against doping and temperature", "of": {"carriers": "holes"}, "method": {"name": "Boltzmann equation at a constant relaxation time, on HSE06's bands with spin–orbit coupling, as our own script fitted them to its levels and r²SCAN's", "program": "The DFT code and BoltzTraP2 26.3.1", "known_error": "In our tests on 16 doped crystals with gaps under 1 eV in r²SCAN, it missed 66 measured coefficients by 20 μV/K in the median, and nine in ten by under 70. Our checks add no k-points between the lines that a note describes, so a value can occasionally be off by several times what they show, above all where many bands cross near an edge, as in a supercell."}, "notes": ["Each mass is that of one parabolic band with as many holes and the same conductivity or Seebeck coefficient.", "While one sign of carrier conducts, the coefficient depends on how the relaxation time changes with energy, and not on its length. The second set of values has scattering in proportion to the density of states, which in doped crystals missed measurements by more, nearly always falling short, and sometimes had the wrong sign.", "The highest power factor is sought among the dopings of 10¹⁷ to 10²¹ per cm³ that give the coefficient the carriers' own sign, and leave the Fermi level within 0.5 eV of the gap.", "Doping only moves the Fermi level in the static crystal's bands, which is crude at 10²¹ per cm³. Phonon drag and polarons are left out, and whether the crystal can be so doped or so heated isn't calculated.", "The remaining notes are on the crystal's structure and ground state.", "r²SCAN puts Cu's and Ag's filled d levels too high, so such a compound's gap is typically 0.6 to 1.1 eV too narrow, and can close."], "caution": "Some of these results are doubtful; see the notes after them.", "structure": {"cell": {"a": 20.972, "b": 3.984, "c": 5.849, "beta": 106.12}, "sites": [["Ag", "2a", 0, 0, 0], ["Ag", "2a", 0.2118, 0, 0.206], ["Zn", "2a", 0.4117, 0, 0.4127], ["In", "2a", 0.6032, 0, 0.6118], ["In", "2a", 0.8092, 0, 0.8003], ["S", "2a", 0.1066, 0, 0.8678], ["S", "2a", 0.3167, 0, 0.067], ["S", "2a", 0.5033, 0, 0.2746], ["S", "2a", 0.7061, 0, 0.4747], ["S", "2a", 0.903, 0, 0.6209]], "relaxed_in": "r²SCAN", "starting_structure": "a calculated one, made by putting other elements into a structure from the Materials Project or the Crystallography Open Database and relaxing it with the learned potential PET-OMat"}, "values": {"net_doping_per_cm3": [1e+18, 1e+19, 1e+20, 1e+21], "seebeck_coefficient_microvolt_per_K": {"300 K": [532, 334, 140, 24], "600 K": [596, 398, 201, 48], "900 K": [635, 439, 242, 76]}, "seebeck_coefficient_with_scattering_by_density_of_states_microvolt_per_K": {"300 K": [519, 321, 126, -1], "600 K": [574, 376, 178, 17], "900 K": [574, 408, 211, 34]}, "seebeck_coefficient_by_axis_microvolt_per_K": {"best conducting": {"300 K": [532, 334, 140, 28], "600 K": [598, 400, 204, 52], "900 K": [639, 441, 245, 76]}, "second": {"300 K": [529, 330, 136, -9], "600 K": [585, 387, 189, 7], "900 K": [614, 420, 222, 50]}, "third": {"300 K": [null, null, null, null], "600 K": [null, null, null, null], "900 K": [null, null, null, null]}}, "conductivity_over_relaxation_time_1e18_per_ohm_m_s": {"300 K": [0.037, 0.37, 3.5, 21], "600 K": [0.032, 0.32, 3.1, 20], "900 K": [0.028, 0.28, 2.7, 19]}, "conductivity_over_relaxation_time_by_axis_1e18_per_ohm_m_s": {"best conducting": {"300 K": [0.092, 0.91, 8.8, 57], "600 K": [0.081, 0.81, 7.8, 54], "900 K": [0.072, 0.72, 6.9, 51]}, "second": {"300 K": [0.019, 0.19, 1.7, 7.3], "600 K": [0.016, 0.16, 1.5, 6.6], "900 K": [0.013, 0.13, 1.2, 6.2]}, "third": {"300 K": [null, null, null, null], "600 K": [null, null, null, null], "900 K": [null, null, null, null]}}, "undoped_seebeck_coefficient_microvolt_per_K": {"600 K": -656, "900 K": -459}, "undoped_seebeck_coefficient_with_scattering_by_density_of_states_microvolt_per_K": {"600 K": -1031, "900 K": -691}, "undoped_seebeck_coefficient_by_axis_microvolt_per_K": {"best conducting": {"600 K": -242, "900 K": -167}, "second": {"600 K": -889, "900 K": -634}, "third": {"600 K": -1084, "900 K": -748}}, "undoped_conductivity_over_relaxation_time_1e18_per_ohm_m_s": {"600 K": 2.8e-05, "900 K": 0.0026}, "undoped_conductivity_over_relaxation_time_by_axis_1e18_per_ohm_m_s": {"best conducting": {"600 K": 3.7e-05, "900 K": 0.0034}, "second": {"600 K": 2.4e-05, "900 K": 0.0023}, "third": {"600 K": 2.2e-05, "900 K": 0.0021}}, "undoped_carriers_of_each_sign_per_cm3": {"600 K": 160000000000000.0, "900 K": 1.6e+16}, "fermi_level_below_the_valence_band_top_eV": {"300 K": [-0.11, -0.04, 0.03, 0.27], "600 K": [-0.26, -0.13, 0.0, 0.26], "900 K": [-0.42, -0.24, -0.05, 0.24]}, "conductivity_mass_in_electron_masses": {"300 K": [0.76, 0.77, 0.8, 1.3], "600 K": [0.87, 0.87, 0.91, 1.4], "900 K": [0.99, 1.0, 1.0, 1.5]}, "seebeck_mass_in_electron_masses": {"300 K": [1.3, 1.3, 1.2, 0.8], "600 K": [1.1, 1.1, 1.0, 0.8], "900 K": [1.0, 1.0, 0.99, 0.88]}, "highest_power_factor_over_relaxation_time_1e10_W_per_m_K2_s": {"300 K": 7.1, "600 K": 13, "900 K": 18}, "doping_at_that_power_factor_per_cm3": {"300 K": 7e+19, "600 K": 1e+20, "900 K": 2e+20}, "seebeck_coefficient_at_that_power_factor_microvolt_per_K": {"300 K": 171, "600 K": 173, "900 K": 176}, "gap_of_these_bands_eV": 1.25}, "ground_state": {"method": "r²SCAN", "program": "dft", "energy_above_hull_meV_per_atom": 21, "magnetic_order": "none"}, "notes_on_the_results": {"notes": ["The bands are r²SCAN's, corrected by a fit to HSE06's own levels at 43 k-points. Near the edges the fit misses a point that is left out of it by about 1 meV, on average.", "The bands have a gap of 1.25 eV, against a gap of 0.60 eV in r²SCAN with spin–orbit coupling.", "Within 0.3 eV of their top, the valence bands have maxima at the zone-boundary point k = (1, 0, 0) (one valley). Here k is in the reciprocal axes of the conventional cell. Valleys with a barrier of under 15 meV between them count as one. Where two bands cross, the interpolation can make the crossing look like a valley.", "The sums count the calculated bands' states within 1.2 eV of the band edges, with BoltzTraP2's limit on the Fermi function's argument (fd._FD_XMAX) set to 60. For the second set, our script finds the mean squared velocity at each energy in bins of 0.005 meV, on up to eight randomly shifted k-meshes.", "BoltzTraP2 interpolated the bands from 871 k-points that symmetry leaves distinct, and misses further points near the edges by about 1 meV. The crystal's lattice planes lie up to 10.1 Å apart, so each k-point near a band edge was put on a line of 16 across the zone, at right angles to those planes. As a check, the sums were repeated with lines of half as many, and with a Fourier series that is smoother from one line to the next, each time with other random shifts. That changes the given tables of Seebeck coefficients and conductivities by 5% or less, with a coefficient's size taken as at least 86 μV/K and at most 500. The values along an axis are null wherever it conducts under 2% as well as the best, since the fit's errors of a few meV can exceed the bands' own dispersion along it.", "At 900 K and light doping, the undoped crystal's own electrons and holes shrink the second set's values. Those values then hang on the gap.", "The undoped values hang on the gap, and the coefficient above all on the assumption that electrons and holes have the same relaxation time. At 600 and 900 K they hold only for a perfect crystal, since a real one's defects can outnumber so few carriers. At 300 K so few carriers cross the gap that they aren't given.", "The values without an axis are for grains of all orientations side by side. In so low a symmetry the axes are the conductivity's principal ones, which are found anew at each doping and temperature. It can conduct under 5% as well along the third as it does at best, so the coefficient there is of little use, and a few carriers of the other sign can set it."]}, "run_times": {"this_property": ["r²SCAN+SOC single point with band energies, 13 runs (10 atoms, 80 k-points): from 15 s (bands at 4 k-points) to 2.0 min (bands at 120 k-points) on 16 vCPUs, summing to 13 min.", "Gaussian-process model of a hybrid's correction to the bands, 3 runs: 1 to 2 s each on 4 vCPUs (AMD EPYC), summing to 5 s.", "HSE06+SOC single point with band energies, 2 runs (10 atoms, 15 k-points, light settings): 3.2 min (bands at 16 k-points) and 4.8 min (bands at 21 k-points) on 16 vCPUs (AMD EPYC).", "BoltzTraP2, band interpolation and Boltzmann transport, 3 runs (10 atoms, 10 bands): from 37 s (469 irreducible k-points) to 55 s (871 irreducible k-points) on 4 vCPUs (AMD EPYC), summing to 2.2 min.", "BoltzTraP2, band interpolation and search for valleys (10 atoms, 10 bands, 279 irreducible k-points): 16 s on 4 vCPUs (AMD EPYC).", "Together these used 5.6 vCPU-hours."]}}